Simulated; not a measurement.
{"formula": "CaFeF5", "space_group": "P2_1/c", "property": "refractive index and optical absorption", "method": {"name": "r²SCAN+U by independent particles, moved to HSE06's gap, without excitons, local fields, phonons or spin–orbit coupling", "program": "dft", "known_error": "We have no test on magnets, and in our tests on 54 other crystals with direct gaps over 1.2 eV, it missed the refractive index measured below the gap by 3% on average."}, "notes": ["In a magnet one shift for all transitions is crude, and those within an ion's own shell, which colour many such crystals, are missing.", "The onsets share the error of HSE06's gap. In our tests on 44 magnetic insulators of 3d metals, HSE06 missed the measured gap, mostly an edge of absorption, by 0.7 eV on average, and was usually too wide.", "Coordinates of k are in the reciprocal axes of the conventional cell.", "The remaining notes are on the crystal's structure and ground state.", "In our tests on five chlorides and bromides, the gap in r²SCAN with a U was up to 1.5 eV too narrow. We have tested no fluoride, whose gap may be several eV too narrow.", "r²SCAN+U can choose the wrong magnetic order, or give one to a crystal that really has none."], "caution": "Some of these results are doubtful; see the notes after them.", "structure": {"cell": {"a": 5.494, "b": 10.118, "c": 7.601, "beta": 109.79}, "sites": [["Ca", "4e", 0.0308, 0.02, 0.2549], ["Fe", "4e", 0.3934, 0.2457, 0.6], ["F", "4e", 0.104, 0.1196, 0.5551], ["F", "4e", 0.1434, 0.1117, 0.0037], ["F", "4e", 0.3254, 0.64, 0.3615], ["F", "4e", 0.3467, 0.2023, 0.3371], ["F", "4e", 0.3867, 0.6004, 0.8089]], "relaxed_in": "r²SCAN+U (U = 2.5 eV on Fe)", "starting_structure": "a measured one from the Crystallography Open Database"}, "values": {"refractive_index_at_long_wavelengths": 1.48, "electronic_permittivity": 2.19, "refractive_index_at_589_nm": 1.5, "refractive_index_at_589_nm_by_polarisation": {"along c": 1.48, "perpendicular to the bc plane": 1.5, "along b": 1.5}, "birefringence_at_long_wavelengths": 0.021, "birefringence_at_589_nm": 0.024, "abbe_number": 48, "onset_of_direct_absorption_at_1_per_μm_eV": 5.85, "onset_above_band_gap_eV": 0.75, "onset_of_direct_absorption_at_10_per_μm_eV": 6.03, "direct_absorption_at_589_nm_per_μm": 0, "efficiency_of_an_ideal_solar_cell_0.5_μm_thick_by_direct_absorption_percent": 0.0}, "ground_state": {"method": "r²SCAN+U", "program": "dft", "energy_above_hull_meV_per_atom": 15, "magnetic_order": "antiferromagnetic"}, "notes_on_the_results": {"notes": ["Every transition is moved up by 1.34 eV, which makes the least direct gap 5.11 eV, as in HSE06. That is also its band gap, to within 0.02 eV.", "The transition across r²SCAN+U's least direct gap, at the zone-boundary point k = (0.5, 0, 0), is forbidden or nearly so: its Kane energy 2|p|²/m is under 0.01 eV. No transition at that point up to 3.0 eV higher has a mean Kane energy of 1 eV.", "Direct absorption that is under 1 per μm, but can still matter in a thick piece, begins at the least direct gap of 5.11 eV.", "Some polarisation reaches 1 per μm at 5.29 eV, but from 5.35 to 5.83 eV none does, and only at 5.88 eV do they all. The first polarisation lies along b and the last nearly perpendicular to the bc plane, 90° apart. In between, the strongest absorption falls back to 0.00 per μm, at 5.67 eV.", "Up to 12 eV, the mean ε₂, smoothed, has peaks of 1.8 at 6.5 eV, 1.8 at 6.8 eV, 1.3 at 8.7 eV and 0.69 at 10.4 eV.", "A weaker band lies below the main absorption, and the onset at 1 per μm may be either's."]}, "run_times": {"this_property": ["HSE06 single point with band energies (28 atoms, 12 k-points, bands at 3 k-points, spin-polarised): 78 s on 16 vCPUs (AMD EPYC).", "r²SCAN+U single point with independent-particle optics, 2 runs (28 atoms, 108 k-points, spin-polarised): 2.2 min (1 k-point for the optics, 89 empty bands) and 28 min (125 empty bands) on 16 vCPUs (AMD EPYC).", "Together these used 8.4 vCPU-hours."]}}